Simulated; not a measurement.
{"formula": "V2O3", "space_group": "R-3c", "property": "the elastic constants, and the bulk, shear and Young's moduli", "method": {"name": "small strains, starting from the crystal as relaxed in revPBE+D3", "program": "our DFT code", "run_in": "revPBE+D3", "as_run": ["Our DFT code strained the relaxed crystal, in revPBE+D3."], "in_general": "The cell is strained slightly along each independent direction, its atoms are relaxed, and the elastic constants are read from the stresses, in the ground state's own method and magnetic order. The moduli are Hill's means for a dense polycrystal at 0 K. They say how a perfect crystal gives at first, and nothing of when it yields or breaks. Our DFT code, VASP or ABINIT gives the forces and stresses, and our own scripts fit the constants to them. Outside our DFT code they also relax the atoms, and they correct VASP's stress for its cutoff.", "caveats": ["The ground state's runs didn't search the filling of the open d or f shell, so a state of lower energy, perhaps with a gap, may have been missed."]}, "notes": ["Our DFT code strained the relaxed crystal, in revPBE+D3."], "structure": {"cell": {"a": 4.845, "c": 14.201}, "sites": [["V", "12c", 0, 0, 0.1577], ["O", "18e", 0.3227, 0, 0.25]], "relaxed_in": "revPBE+D3", "starting_structure": "a measured one from the Crystallography Open Database"}, "values": {"bulk_modulus_in_GPa": 212, "shear_modulus_in_GPa": 99, "Young's_modulus_in_GPa": 256}, "notes_on_the_results": {"notes": ["Elastic constants in GPa (atoms relaxed under strains of about 2%, x along a and y in the plane of a and b, averaged over magnetic domains): C₁₁ = 303, C₁₂ = 132, C₁₃ = 177, C₃₃ = 354, C₄₄ = 137, C₁₄ = −18.5.", "A polycrystal, by Hill's mean: bulk modulus 212 GPa, shear modulus 98.7 GPa, Young's modulus 256 GPa, Poisson's ratio 0.30."]}, "run_times": {"this_calculation": ["Our DFT code, revPBE+D3 relaxation in a fixed cell for the elastic constants, 9 runs (20 atoms, 770 k-points, spin-polarised): from 46 s (3 steps) to 4.7 min (6 steps) on 16 vCPUs, summing to 24 min."]}}